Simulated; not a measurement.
{"formula": "Ti20Al3Si9", "space_group": "Pm", "property": "orbital make-up of the electronic states", "method": {"name": "r²SCAN, with Löwdin's projections of the states", "program": "our DFT code", "known_error": "In our tests on 61 crystals, our DFT code and VASP agreed within 0.05 eV on a centre and 1 point on a share nine times in ten, but another choice of orbitals often changes a share by 10 to 60% of itself, and typically moves a centre by 0.1 eV, or by 0.3 for an early metal's d and 0.7 for a metal's p."}, "notes": ["Our DFT code projects the states on free atoms' orbitals, made orthogonal by Löwdin's method, and our own script averages over energy, so counts and shares are approximate.", "A shell's centre is the mean energy of the middle 80% of its filled states, over all its element's atoms, and its marks are the means around their 10% and 90% points. Its count includes its share of the bonds, so a formally empty shell has one too.", "Energies are from the Fermi level, and states are counted down to −17 eV. A shell may have gaps between its marks, so its centre is a mean and needn't be a level. Weight in a distant band can pull a mark far out, and the centre too.", "Densities of states are of both spins, and are converged to about 5%, except beside narrow peaks and in dips. Those at the Fermi level are averaged over about 0.1 eV, so beside a steep edge they take in its tail.", "The rest of the states lies in shells that aren't named, such as most elements' outer s, or in no orbital, as between the atoms. Most metals' empty p shells aren't projected on, so their neighbours' counts and shares take in part of that weight."], "caution": "The crystal's structure or ground state is in some doubt; see the notes after the results.", "structure": {"cell": {"a": 7.498, "b": 5.159, "c": 13.017, "beta": 89.97}, "sites": [["Ti", "1a", 0, 0, 0], ["Ti", "1a", 0.0048, 0, 0.2482], ["Ti", "1a", 0.1407, 0, 0.6188], ["Ti", "1a", 0.5048, 0, 0.4942], ["Ti", "1a", 0.5074, 0, 0.7472], ["Ti", "1a", 0.6391, 0, 0.1222], ["Ti", "1b", 0.1249, 0.5, 0.1214], ["Ti", "1b", 0.2555, 0.5, 0.4949], ["Ti", "1b", 0.2577, 0.5, 0.7431], ["Ti", "1b", 0.6249, 0.5, 0.6212], ["Ti", "1b", 0.7568, 0.5, 0.2475], ["Ti", "1b", 0.7555, 0.5, 0.9961], ["Ti", "2c", 0.3851, 0.2525, 0.2912], ["Ti", "2c", 0.3872, 0.2551, 0.9549], ["Ti", "2c", 0.8771, 0.2553, 0.7907], ["Ti", "2c", 0.8845, 0.2527, 0.4515], ["Al", "1a", 0.1827, 0, 0.8194], ["Al", "1a", 0.2772, 0, 0.1223], ["Al", "1a", 0.7789, 0, 0.6206], ["Si", "1a", 0.1862, 0, 0.4248], ["Si", "1a", 0.6865, 0, 0.3171], ["Si", "1a", 0.6858, 0, 0.9268], ["Si", "1b", 0.0795, 0.5, 0.3155], ["Si", "1b", 0.08, 0.5, 0.9251], ["Si", "1b", 0.4875, 0.5, 0.123], ["Si", "1b", 0.5742, 0.5, 0.8152], ["Si", "1b", 0.5789, 0.5, 0.4273], ["Si", "1b", 0.9861, 0.5, 0.6212]], "relaxed_in": "r²SCAN", "starting_structure": "a calculated one from the Materials Project"}, "values": {"filled_shells": {"Ti 3d": {"electrons_per_atom": 2.9, "centre_eV": -1.52, "lower_mark_eV": -4.4, "upper_mark_eV": -0.4}, "Al 3p": {"electrons_per_atom": 2.6, "centre_eV": -2.18, "lower_mark_eV": -5.8, "upper_mark_eV": -0.7}, "Si 3p": {"electrons_per_atom": 3.2, "centre_eV": -2.98, "lower_mark_eV": -5.2, "upper_mark_eV": -1.3}}, "states_at_the_fermi_level_per_eV_per_atom": 0.53, "mean_states_per_eV_per_atom_in_ranges_from_the_fermi_level": {"−1.5 to 0 eV": 0.92, "−0.3 to 0 eV": 0.44, "0 to 0.3 eV": 0.57, "0 to 1.5 eV": 0.8}, "shares_at_the_fermi_level_percent": {"Ti 3d": 88, "Si 3p": 4, "Al 3p": 3, "the rest": 6}, "states_at_the_fermi_level_per_eV_per_atom_of_its_element": {"Ti 3d": 0.74, "Al 3p": 0.14, "Si 3p": 0.077}}, "ground_state": {"method": "r²SCAN", "program": "our DFT code", "energy_above_hull_meV_per_atom": 21, "magnetic_order": "antiferromagnetic"}, "notes_on_the_results": {"notes": ["Within 1.5 eV of the Fermi level the density of states, per eV and atom and averaged over about 0.1 eV, is highest (1.28) at +0.70 eV. It stays above half of that from +0.23 to +0.93 eV. Within 1.5 eV of the Fermi level it is lowest (0.40) at −0.25 eV.", "The remaining notes are on the crystal's structure and ground state.", "DFT often gives a metal weak moments that the real one lacks, so this one's may not be real."]}, "run_times": {"this_property": ["Our DFT code, r²SCAN single point with density of states (64 atoms, 80 k-points, 441-point k-mesh for the density of states, spin-polarised): 72 min on 16 vCPUs (Intel Xeon)."]}}